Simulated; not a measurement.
{"material": "I4₁/amd TiO₂(101) on P4₂/mnm MoO₂(101)", "what": "A dielectric film's permittivity, and the inverse capacitance of its ideal interface, calculated in r²SCAN+rVV10", "check_against_measurements": "The interface capacitance from this method failed its check against measurements, so it is only an ideal, abrupt interface's and shouldn't be taken for a real device's. On six measured capacitors it did worse than guessing, being about 60 m²/F too low for two of amorphous Al₂O₃, for which sapphire stood in, and from 7 too low to 9 too high for the others. The permittivities were far better than guessing, but also missed the bars that were set beforehand: the static one through a few crystals with soft modes, and the electronic one narrowly.", "cell": {"method": "Both lattices are from r²SCAN+rVV10 in VASP, and the electrode is strained to fit the film. This is the pair's smallest fit, whose faces needn't be those that would grow. The learned potential PET-MAD, with D3's dispersion, relaxed 32 placings and chose the endings and how the two lie. r²SCAN+rVV10 in our DFT code then relaxed the stack to 0.01 eV/Å, within any symmetry that it nearly had, and with the electrode's last 3 Å held where that potential left it. The DFT runs have no spin. It wasn't searched for unstable modes, and nothing tests whether the two would react.", "film": {"bulk_lattice_lengths_A": [3.785, 3.785, 9.516], "atoms": 108, "thickness_between_outer_atoms_A": 19.9, "plane_at_the_interface_before_relaxing": "3 O"}, "electrode": {"bulk_lattice_lengths_A": [4.912, 4.912, 2.706], "atoms": 60, "thickness_between_outer_atoms_A": 10.5, "plane_at_the_interface_before_relaxing": "4 O", "strain_in_the_plane": "+4.2% and +1.2%"}, "shortest_distance_across": "1.94 Å, from the electrode's O to the film's Ti"}, "with_frozen_ions": {"method": "r²SCAN+rVV10, with electrons and then holes drawn in by a charged sheet over the film. The ions are frozen.", "program": "our DFT code", "no_value": "The gate changed the filling of the film's own levels by more than our limit, which is 2% of the added carriers, with both electrons and holes. That says nothing of a real stack's leakage, since this functional's gaps are too narrow and the levels may belong to the film's cut faces."}, "bulk_crystal": {"method": "The dielectric response of the film's bulk crystal in r²SCAN+rVV10, along the film's normal, at 0 K and in a fixed cell", "program": "our DFT code", "known_error": "Against measurements, the electronic value was 5% too high on average (41 crystals). The static one was a median of 5% off (43), but up to 60% too high where a mode is soft, and over three times too high in rutile.", "pressure_at_this_lattice_GPa": -1.0, "static_permittivity": 54.2, "electronic_permittivity": 6.12}, "structure": {"about": "As relaxed above. The first 108 atoms are the film's.", "cell_in_the_plane_A": [[-5.678, -5.121], [5.678, -5.121]], "symbols": "O Ti O O Ti O O Ti O O Ti O O Ti O O Ti O O Ti O O Ti O O Ti O O Ti O O Ti O O Ti O O Ti O O Ti O O Ti O O Ti O O Ti O O Ti O O Ti O O Ti O O Ti O O Ti O O Ti O O Ti O O Ti O O Ti O O Ti O O Ti O O Ti O O Ti O O Ti O O Ti O O Ti O O Ti O O Ti O O Ti O O O Mo Mo O O O O Mo Mo O O O O Mo Mo O O O O Mo Mo O O O O Mo Mo O O O O Mo Mo O O O O Mo Mo O O O O Mo Mo O O O O Mo Mo O O O O Mo Mo O O", "positions_A": "-1.81 -3.95 37.51; -1.81 -2.35 36.64; 0.09 -1.85 36.86; 3.87 -5.51 36.11; 0.09 -0.01 36.10; -1.81 -3.29 35.14; 0.09 -0.42 34.06; -1.81 -3.79 33.21; 0.09 -3.39 33.13; -1.81 -1.89 32.58; 0.09 -1.53 32.50; -1.81 -4.83 31.67; 0.09 -1.90 30.54; 0.09 -0.10 29.76; 0.09 -4.84 29.64; -1.81 -3.36 29.08; 0.09 -2.99 28.97; 0.08 -1.16 28.18; 0.09 -3.34 27.03; 0.09 -1.51 26.28; 3.87 -6.26 26.13; -1.80 -4.78 25.57; 0.09 -4.41 25.46; 0.08 -2.58 24.68; 0.10 -4.76 23.52; 0.08 -2.90 22.79; -1.81 -2.55 22.63; 0.08 -1.08 22.06; 3.87 -5.85 21.86; 0.00 -3.99 21.17; 3.83 -6.14 19.96; -0.11 -4.23 19.30; -2.01 -3.78 19.12; 0.06 -2.49 18.63; -1.82 -1.94 18.16; 4.35 -5.27 17.61; 1.98 -3.95 37.51; 1.98 -2.35 36.64; -1.81 -6.97 36.85; -3.70 -5.51 36.11; -1.81 -5.13 36.09; 1.98 -3.29 35.14; -1.81 -5.54 34.05; 1.98 -3.79 33.21; 3.87 -3.39 33.13; 1.98 -1.89 32.58; -1.81 -6.65 32.49; 1.98 -4.83 31.67; -1.81 -7.03 30.54; -1.81 -5.22 29.76; 3.87 -4.84 29.64; 1.98 -3.36 29.07; -1.80 -8.11 28.95; -1.80 -6.28 28.18; 3.87 -3.34 27.02; -1.81 -6.64 26.28; -3.70 -6.27 26.15; 1.98 -4.79 25.57; 3.87 -4.43 25.42; -1.80 -7.70 24.67; 3.86 -4.76 23.50; -1.80 -8.06 22.79; 1.98 -2.58 22.62; -1.80 -6.21 22.04; -3.69 -5.81 22.00; 3.95 -3.99 21.16; -3.74 -6.23 20.05; 3.90 -4.30 19.30; 1.99 -4.10 19.04; -1.78 -7.58 18.72; 1.97 -2.24 18.51; -3.65 -5.62 17.60; 0.09 -9.07 37.51; 0.09 -7.47 36.64; 1.98 -6.97 36.86; 0.09 -5.51 36.11; 1.98 -5.13 36.10; 0.09 -8.41 35.14; 1.98 -5.54 34.06; 0.09 -8.91 33.21; -3.70 -3.39 33.13; 0.09 -7.01 32.58; 1.98 -6.65 32.50; 0.09 -9.95 31.67; 1.98 -7.02 30.54; 1.98 -5.22 29.75; -3.70 -4.84 29.64; 0.09 -8.48 29.07; 1.98 -8.10 28.97; 1.98 -6.28 28.18; -3.70 -3.34 27.04; 1.98 -6.64 26.26; 0.09 -6.26 26.14; 0.09 -9.91 25.57; -3.69 -4.40 25.47; 1.98 -7.71 24.68; -3.69 -4.78 23.55; 1.98 -8.06 22.75; 0.09 -7.67 22.65; 1.98 -6.20 22.05; 0.09 -5.82 21.98; -3.69 -4.04 21.20; 0.17 -6.14 20.00; -3.71 -4.58 19.21; 0.30 -8.90 19.12; 1.95 -6.93 17.97; 0.05 -7.06 18.47; -0.38 -5.34 17.66; 3.09 -5.55 6.00; 0.25 -0.65 6.00; 1.85 -6.77 6.68; 4.69 -4.55 6.68; 0.55 -8.38 7.09; -2.29 -8.06 7.09; 4.29 -5.48 8.29; 1.45 -5.84 8.28; 3.05 -7.01 8.81; 0.21 -9.43 8.81; 1.91 -3.38 9.49; -0.92 -7.94 9.49; 0.25 -0.23 10.59; 3.08 -5.96 10.58; -0.87 -1.77 11.32; 1.96 -4.41 11.30; 3.57 -3.29 11.81; 0.76 -8.03 11.81; -4.11 -5.47 12.93; 4.37 -5.83 12.94; 0.33 -1.81 13.45; 3.12 -4.34 13.43; -0.80 -8.51 14.11; 2.04 -2.78 14.09; 3.09 -5.46 15.27; 0.35 -0.77 15.28; -3.57 -6.81 15.91; 4.83 -4.24 15.94; 0.57 -8.34 16.44; -2.14 -8.01 16.24; -2.59 -5.55 6.00; 0.25 -5.77 6.00; -3.83 -6.77 6.68; -0.99 -4.55 6.68; 0.55 -3.26 7.09; -2.29 -2.94 7.09; -1.39 -5.48 8.29; -4.23 -5.84 8.28; -2.63 -7.01 8.81; 0.21 -4.31 8.81; 1.92 -8.50 9.49; -0.93 -2.82 9.49; 0.24 -5.37 10.58; -2.58 -5.96 10.59; -0.85 -6.92 11.30; -3.69 -4.42 11.30; -2.09 -3.29 11.83; 0.73 -2.90 11.81; 1.54 -5.48 12.91; -1.27 -5.86 12.92; 0.33 -7.00 13.44; -2.48 -4.38 13.44; -0.77 -3.41 14.15; 2.06 -7.97 14.22; -2.36 -5.32 15.25; 0.41 -5.93 15.24; 2.15 -6.97 15.93; -0.52 -4.34 15.90; 0.86 -3.26 16.26; -1.89 -2.94 16.50"}, "run_times": ["structure search with the learned potential PET-MAD and D3 (168 atoms): 387 s on 16 vCPUs (AMD EPYC).", "r²SCAN+rVV10 relaxation of the stack in our DFT code (168 atoms): 1,083 s on 32 vCPUs (AMD EPYC).", "r²SCAN+rVV10 gating of the stack with frozen ions in our DFT code, 2 runs (168 atoms): 541 to 574 s each on 32 vCPUs (AMD EPYC).", "r²SCAN+rVV10 dielectric response of the bulk crystal in our DFT code (6 atoms): 31 s on 16 vCPUs (AMD EPYC)."]}